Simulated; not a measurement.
{"formula": "Ca3MgMnO6", "space_group": "R-3c", "property": "infrared spectrum", "method": {"name": "r²SCAN+U (U = 1.7 eV on Mn), from the harmonic vibrations at Γ and the Born charges, with those charges from Berry phases, and with the electronic permittivity in HSE06", "program": "dft", "known_error": "In our tests of r²SCAN on 200 measured infrared and Raman lines of 41 crystals, half of the frequencies were within 1.6% and nine in ten within 7%, soft ones worst, but no intensity was compared with a measurement; none of those tests was on a magnet."}, "notes": ["In our tests HSE06's electronic permittivity was 5% below the measured one in MnO, and 7 to 25% below PBEsol+U's in four oxides.", "By symmetry, the optical modes are 4A1g + 10Eg, seen in Raman spectra alone; 6A2u + 11Eu, seen in infrared spectra alone; and 5A1u + 6A2g, seen in neither.", "Only a few kinds of bond are examined in naming a mode's motion, so it may also stretch others.", "The lines are at their harmonic, transverse frequencies. Stability away from Γ wasn't calculated. Intensities are areas, averaged over directions and for a mole of the formula as it's written. A relative one has the largest as 100, and is null where symmetry forbids the line. Brackets give the direction of the field that is absorbed. Only the main shares of the kinetic energy are given.", "The remaining notes are on the crystal's structure and ground state.", "In our tests on oxides, the gap in r²SCAN with a U missed measured ones by 0.5 eV on average, and was about as often too wide as too narrow.", "r²SCAN+U can choose the wrong magnetic order, or give one to a crystal that really has none."], "values": {"infrared_active_lines": 17, "strongest_line_cm-1": 392, "its_intensity_km_per_mol": 2310, "total_intensity_km_per_mol": 8530, "highest_polar_longitudinal_frequency_cm-1": 705, "lines": [{"frequency_cm-1": 176, "symmetry": "Eg", "relative_intensity": null, "raman_active": true, "kinetic_energy": "Ca 51%, Mg 26%, O 22%"}, {"frequency_cm-1": 177, "symmetry": "A2u (∥ c)", "relative_intensity": 2, "raman_active": false, "kinetic_energy": "Ca 70%, O 18%"}, {"frequency_cm-1": 181, "symmetry": "Eu (⊥ c)", "relative_intensity": 2, "raman_active": false, "kinetic_energy": "Ca 88%"}, {"frequency_cm-1": 182, "symmetry": "A1g", "relative_intensity": null, "raman_active": true, "kinetic_energy": "Ca 99%"}, {"frequency_cm-1": 184, "symmetry": "A2g", "relative_intensity": null, "raman_active": false, "kinetic_energy": "Ca 95%"}, {"frequency_cm-1": 198, "symmetry": "Eu (⊥ c)", "relative_intensity": 0, "raman_active": false, "kinetic_energy": "Mn 36%, Ca 30%, O 30%"}, {"frequency_cm-1": 204, "symmetry": "Eg", "relative_intensity": null, "raman_active": true, "kinetic_energy": "Ca 71%, O 18%"}, {"frequency_cm-1": 206, "symmetry": "A2g", "relative_intensity": null, "raman_active": false, "kinetic_energy": "O 95%"}, {"frequency_cm-1": 214, "symmetry": "A2u (∥ c)", "relative_intensity": 8, "raman_active": false, "kinetic_energy": "Ca 71%"}, {"frequency_cm-1": 228, "symmetry": "Eg", "relative_intensity": null, "raman_active": true, "kinetic_energy": "Ca 66%, O 34%"}, {"frequency_cm-1": 229, "symmetry": "A1u", "relative_intensity": null, "raman_active": false, "kinetic_energy": "Ca 69%, O 17%"}, {"frequency_cm-1": 230, "symmetry": "A1g", "relative_intensity": null, "raman_active": true, "kinetic_energy": "O 100%"}, {"frequency_cm-1": 237, "symmetry": "Eu (⊥ c)", "relative_intensity": 24, "raman_active": false, "kinetic_energy": "Ca 34%, O 28%, Mn 25%"}, {"frequency_cm-1": 249, "symmetry": "Eg", "relative_intensity": null, "raman_active": true, "kinetic_energy": "O 75%, Ca 24%"}, {"frequency_cm-1": 256, "symmetry": "Eu (⊥ c)", "relative_intensity": 77, "raman_active": false, "kinetic_energy": "Ca 54%, O 27%, Mg 19%"}, {"frequency_cm-1": 261, "symmetry": "A2u (∥ c)", "relative_intensity": 0, "raman_active": false, "kinetic_energy": "O 83%, Ca 15%"}, {"frequency_cm-1": 273, "symmetry": "A2g", "relative_intensity": null, "raman_active": false, "kinetic_energy": "Ca 90%"}, {"frequency_cm-1": 295, "symmetry": "A1u", "relative_intensity": null, "raman_active": false, "kinetic_energy": "O 39%, Mn 37%, Ca 23%"}, {"frequency_cm-1": 296, "symmetry": "Eg", "relative_intensity": null, "raman_active": true, "kinetic_energy": "Ca 55%, O 41%"}, {"frequency_cm-1": 298, "symmetry": "Eu (⊥ c)", "relative_intensity": 4, "raman_active": false, "kinetic_energy": "Mg 46%, Ca 39%"}, {"frequency_cm-1": 312, "symmetry": "A1u", "relative_intensity": null, "raman_active": false, "kinetic_energy": "O 87%"}, {"frequency_cm-1": 341, "symmetry": "Eg", "relative_intensity": null, "raman_active": true, "kinetic_energy": "Mg 55%, Ca 30%"}, {"frequency_cm-1": 343, "symmetry": "Eu (⊥ c)", "relative_intensity": 0, "raman_active": false, "kinetic_energy": "O 96%"}, {"frequency_cm-1": 383, "symmetry": "A2g", "relative_intensity": null, "raman_active": false, "kinetic_energy": "Mg 47%, O 47%"}, {"frequency_cm-1": 392, "symmetry": "A2u (∥ c)", "relative_intensity": 100, "raman_active": false, "kinetic_energy": "Mg 49%, O 45%"}, {"frequency_cm-1": 399, "symmetry": "Eu (⊥ c)", "relative_intensity": 2, "raman_active": false, "kinetic_energy": "O 95%"}, {"frequency_cm-1": 413, "symmetry": "Eg", "relative_intensity": null, "raman_active": true, "kinetic_energy": "O 100%"}, {"frequency_cm-1": 424, "symmetry": "Eu (⊥ c)", "relative_intensity": 1, "raman_active": false, "kinetic_energy": "O 73%, Mn 20%"}, {"frequency_cm-1": 454, "symmetry": "Eg", "relative_intensity": null, "raman_active": true, "kinetic_energy": "O 99%"}, {"frequency_cm-1": 455, "symmetry": "Eu (⊥ c)", "relative_intensity": 34, "raman_active": false, "kinetic_energy": "O 62%, Mn 30%"}, {"frequency_cm-1": 465, "symmetry": "A2g", "relative_intensity": null, "raman_active": false, "kinetic_energy": "O 55%, Mg 43%"}, {"frequency_cm-1": 481, "symmetry": "A2u (∥ c)", "relative_intensity": 0, "raman_active": false, "kinetic_energy": "O 65%, Mn 24%"}, {"frequency_cm-1": 499, "symmetry": "A1g", "relative_intensity": null, "raman_active": true, "kinetic_energy": "O 100%"}, {"frequency_cm-1": 512, "symmetry": "Eu (⊥ c)", "relative_intensity": 35, "raman_active": false, "kinetic_energy": "O 70%, Mn 28%", "motion": "stretches Mn–O"}, {"frequency_cm-1": 535, "symmetry": "A1u", "relative_intensity": null, "raman_active": false, "kinetic_energy": "O 71%, Mn 27%"}, {"frequency_cm-1": 539, "symmetry": "A2u (∥ c)", "relative_intensity": 26, "raman_active": false, "kinetic_energy": "O 47%, Mn 32%, Mg 20%", "motion": "stretches Mn–O"}, {"frequency_cm-1": 540, "symmetry": "Eg", "relative_intensity": null, "raman_active": true, "kinetic_energy": "O 100%", "motion": "stretches Mn–O"}, {"frequency_cm-1": 578, "symmetry": "A1u", "relative_intensity": null, "raman_active": false, "kinetic_energy": "O 85%, Mn 15%", "motion": "stretches Mn–O"}, {"frequency_cm-1": 580, "symmetry": "Eu (⊥ c)", "relative_intensity": 53, "raman_active": false, "kinetic_energy": "O 75%, Mn 20%", "motion": "stretches Mn–O"}, {"frequency_cm-1": 586, "symmetry": "Eg", "relative_intensity": null, "raman_active": true, "kinetic_energy": "O 96%", "motion": "stretches Mn–O"}, {"frequency_cm-1": 671, "symmetry": "A2g", "relative_intensity": null, "raman_active": false, "kinetic_energy": "O 97%", "motion": "stretches Mn–O"}, {"frequency_cm-1": 676, "symmetry": "A1g", "relative_intensity": null, "raman_active": true, "kinetic_energy": "O 100%", "motion": "stretches Mn–O"}]}, "structure": {"cell": {"a": 9.13, "c": 10.518}, "sites": [["Ca", "18e", 0.3632, 0, 0.25], ["Mg", "6a", 0, 0, 0.25], ["Mn", "6b", 0, 0, 0], ["O", "36f", 0.025, 0.1774, 0.3905]], "relaxed_in": "r²SCAN+U (U = 1.7 eV on Mn)", "starting_structure": "a guess, made by putting other elements into another crystal's structure, and relaxing or resizing it with learned potentials"}, "ground_state": {"method": "r²SCAN+U", "program": "dft", "energy_above_hull_meV_per_atom": 0, "magnetic_order": "antiferromagnetic"}, "notes_on_the_results": {"notes": ["The Born charges, as means over directions and each element's atoms, are 2.53 for Ca, 1.87 for Mg, 3.66 for Mn and −2.19 for O. A line's dipole needn't follow from the mean Born charges, since their principal values run from 1.37 to 2.85 for Mg and from −3.27 to −1.62 for O."]}, "run_times": {"this_property": ["r²SCAN+U finite-difference Γ-point phonons with their ground state (22 atoms, 54 k-points, spin-polarised): 3.5 min on 16 vCPUs (AMD EPYC).", "r²SCAN+U single point with Berry-phase polarisation (22 atoms, 4×4×4 k-mesh, spin-polarised): 17 s on 4 vCPUs (AMD EPYC).", "r²SCAN+U single point with Berry-phase polarisation, 12 runs (22 atoms, 4×4×4 k-mesh, spin-polarised): 17 to 26 s each on 16 vCPUs, summing to 4.1 min.", "HSE06 single point (22 atoms, 3×3×3 k-mesh, spin-polarised): 33 s on 16 vCPUs (AMD EPYC).", "HSE06 DFPT permittivity and Born charges with their ground state (22 atoms, 3×3×3 k-mesh, further k-points of its own for the field's response, spin-polarised): 2.6 min on 32 vCPUs (AMD EPYC).", "Together these used 3.6 vCPU-hours."]}}